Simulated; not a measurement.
{"formula": "TiSb(PO4)3", "space_group": "R3c", "property": "second-order optical susceptibility", "method": {"name": "r²SCAN perturbation theory to third order, for the electrons at low frequency with the ions held", "program": "The DFT code, with our own scripts for the figures over directions", "known_error": "In our tests on 17 crystals with gaps over 1.5 eV in r²SCAN, a main entry was typically 15% from the one measured with infrared light and at worst 3 times it, in NaNO₂, and small entries were far rougher."}, "notes": ["The response has local fields but no excitons, and keeps r²SCAN's own gap, which is about 3.4 eV on its k-mesh, though a mesh can miss the band edges.", "d is half of χ⁽²⁾, in Voigt's notation with x along a and z along c. Symmetry, and Kleinman's at low frequency, gives the entries that aren't listed, and all change sign in the inverted crystal.", "A powder's d is Kurtz and Perry's root mean square over orientations, which ignores phase matching. The largest d is a size, without its sign.", "Miller's ratio is the powder's d over the cube of the mean linear susceptibility.", "The values leave out spin–orbit coupling.", "The remaining notes are on the crystal's structure and ground state.", "In a wide-gap oxide of Ti, V, Nb, Ta, Mo or W, the gap in r²SCAN is typically 0 to 15% below the measured edge of absorption, by our tests."], "caution": "Some of these results are doubtful; see the notes after them.", "structure": {"cell": {"a": 8.542, "c": 21.921}, "sites": [["Ti", "6a", 0, 0, 0.0019], ["Sb", "6a", 0, 0, 0.2169], ["P", "18b", 0.0498, 0.3804, 0.277], ["O", "18b", 0.0246, 0.1951, 0.555], ["O", "18b", 0.0323, 0.1926, 0.2715], ["O", "18b", 0.1679, 0.4568, 0.3351], ["O", "18b", 0.1623, 0.4682, 0.6204]], "relaxed_in": "r²SCAN", "starting_structure": "a calculated one from the Materials Project"}, "values": {"powder_d_pm_per_V": 1.88, "largest_d_with_pump_and_harmonic_polarised_alike_pm_per_V": 2.78, "light_polarised_for_that_d": "along c", "d_pm_per_V": {"d33": 2.78, "d22": -1.76, "d31": -1.25}, "refractive_indices_for_light_polarised": {"across c": 1.769, "along c": 1.735}, "miller_ratio_pm_per_V": 0.205}, "ground_state": {"method": "r²SCAN", "program": "dft", "energy_above_hull_meV_per_atom": 0, "magnetic_order": "none"}, "notes_on_the_results": {"notes": ["A vibration at Γ is imaginary, at 76i cm⁻¹, so in r²SCAN the crystal would distort, unless zero-point motion or heat holds it. The values are for the structure as it stands."]}, "run_times": {"this_property": ["r²SCAN DFPT Raman tensors and χ⁽²⁾ with their ground state (34 atoms, 2×2×2 k-mesh, 3×3×3 k-mesh for the density and further k-points of its own for the field's response): 2.0 min on 16 vCPUs (AMD EPYC)."]}}